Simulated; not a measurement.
{"formula": "BiScS3", "space_group": "P2_1/m", "property": "doping limits", "method": {"name": "r²SCAN+rVV10 supercells of the charged native defects, at one k-point, corrected for their size, and set against HSE06's band edges", "program": "VASP 6.6.1, with our DFT code for the band edges and the permittivity, and pydefect 0.10.1 for the correction", "known_error": "Where two crystals' limits differed by 0.75 eV or more, the one with the lower value had reached the higher measured carrier density in 26 of 26 p-type pairs, mostly against three oxides, and 36 of 47 n-type ones, and in wide gaps the limits can be too hopeful by 0.7 eV or more."}, "notes": ["The limits are from vacancies of Bi, Sc and S; interstitial Bi, Sc and S; the antisites S on Sc, S on Bi, Sc on S, Bi on Sc and Bi on S. Net charges are in brackets, with any spin. With its electrons paired, each is taken at its usual charges, or, if it has none, at growing charges of both signs, up to one that is too great for it, and beyond 4 only as far as its ions' full charges lead. Unpaired electrons are tried where one of those states has a level for them. A listed state needn't be the defect's stable one anywhere in the gap, and at a high charge may include carriers that the host traps beside it. The supercell has 50 atoms, and its images lie 10.0 Å apart. There, at one mean-value k-point, away from Γ, VASP relaxed 68 defect structures with PBEsol, and then, with r²SCAN+rVV10, each defect's best at each charge that it held. A relaxation stops, often at its first step in the second functional, once it is predicted to gain under 4 meV more in the first or 8 meV in the second, and that gain is counted. One that runs out of steps may have up to 50 meV left. The size correction (after Kumagai and Oba) uses a static permittivity of 13 to 47 by axis.", "A limit is the Fermi level at which the first of these native defects costs nothing, and says nothing of whether a dopant dissolves or is shallow.", "The remaining notes are on the crystal's structure and ground state.", "Without spin–orbit coupling, the gap in r²SCAN+rVV10 of a compound of Pb, Bi or Po can be far wider than the real one, as it is in PbTe and Bi₂Te₃.", "With spin–orbit coupling a gap in r²SCAN+rVV10 is usually too narrow, so it needn't be nearer the real one than the gap without."], "structure": {"cell": {"a": 6.365, "b": 3.831, "c": 10.6, "beta": 103.85}, "sites": [["Bi", "2e", 0.1316, 0.25, 0.1599], ["Sc", "2e", 0.2622, 0.25, 0.5174], ["S", "2e", 0.5184, 0.25, 0.3557], ["S", "2e", 0.7262, 0.25, 0.9698], ["S", "2e", 0.9536, 0.25, 0.6301]], "relaxed_in": "r²SCAN+rVV10", "starting_structure": "a calculated one from the Alexandria database"}, "values": {"host_band_gap_eV": 1.81, "p_type_limit_above_valence_band_eV": 0.37, "n_type_limit_below_conduction_band_eV": 0.18, "growth_for_these_limits": "the best for each doping", "are_only_lower_bounds": true}, "ground_state": {"method": "r²SCAN+rVV10", "program": "our DFT code", "energy_above_hull_meV_per_atom": 50, "magnetic_order": "none"}, "notes_on_the_results": {"notes": ["Aligned by the mean electrostatic potential, HSE06's valence-band top lies 0.22 eV below r²SCAN+rVV10's, and its conduction-band bottom 0.24 eV above r²SCAN+rVV10's, whose gap is 1.35 eV with the supercell's settings. These values leave out spin–orbit coupling, which narrows the ground state's gap by 0.29 eV. The chemical potentials are bounded by the crystal's competing phases, calculated in our DFT code with r²SCAN+rVV10 at 0 K. Any lower form of its own formula is ignored. These energies put the crystal 50 meV per atom above its competing phases of other formulas, so it is taken as level with them, which narrows the chemical potentials' range or fixes them.", "p-type limit: 0.37 eV, counted from the valence-band top into the gap. With the Fermi level there, interstitial Bi (3+) costs nothing. This is with chemical potentials, counted from the elements at 0 K, of −1.13 eV for Bi, −5.54 eV for Sc and 0.00 eV for S, in equilibrium with elemental S, solid Bi₂S₃ from the Materials Project and solid Sc₂S₃ from the Materials Project.", "In that growth, with the Fermi level at the valence-band top, the formation energies, in the order in which the donors would pin it, are −1.12 eV for interstitial Bi (3+), −0.82 eV for interstitial Sc (3+), 0.19 eV for the S vacancy (2+), 0.69 eV for Sc on S (5+), 0.33 eV for Bi on Sc (2+), 0.22 eV for Bi on Sc (+, spin 1/2), 1.07 eV for Sc on S (4+, spin 1/2), 0.44 eV for S on Bi (+), 1.36 eV for Sc on S (3+), 0.92 eV for S on Sc (+) and 3.70 eV for Sc on S (+). Where a defect costs more at a greater charge, by these energies it never takes that charge with the Fermi level in the gap. Interstitial Bi (3+) has 6 S at 2.63 to 2.92 Å.", "n-type limit: 0.18 eV, counted from the conduction-band bottom into the gap. With the Fermi level there, the Sc vacancy (3−) and the Bi vacancy (3−) cost nothing. By HSE06's edges that is too near the edge to tell whether n-type doping is hindered. This is with chemical potentials, counted from the elements at 0 K, of 0.00 eV for Bi, −4.40 eV for Sc and −0.76 eV for S, in equilibrium with elemental Bi, solid Bi₂S₃ from the Materials Project and solid Sc₂S₃ from the Materials Project.", "In that growth, with the Fermi level at the conduction-band bottom, the formation energies, in the order in which the acceptors would pin it, are −0.53 eV for the Sc vacancy (3−), −0.51 eV for the Bi vacancy (3−), 0.02 eV for Bi on S (−), 0.45 eV for interstitial S (2−), 0.68 eV for S on Sc (3−), 0.85 eV for the S vacancy (2−), 1.32 eV for the Bi vacancy (2−, spin 1/2), 2.03 eV for S on Sc (2−, spin 1/2) and 2.60 eV for S on Sc (−). Around the Sc vacancy (3−), its 6 nearest S (at first 2.53 to 2.64 Å away) move by up to 0.5 Å outwards.", "Interstitial Bi (5+), interstitial Bi (4+), S on Sc (3+) and S on Sc (2+) are left out, since each doesn't hold that charge here, and takes electrons from the valence band or from distant atoms. Sc on S (2+), interstitial S (−), S on Sc (5−), S on Sc (4−) and Sc on S (−) are left out, since each doesn't hold that charge here, and gives electrons to the conduction band or to distant atoms. The S vacancy (−) is left out, since it gave no energy, so a limit may in truth lie deeper in the gap. Whether a defect holds a charge was tested only in PBEsol or r²SCAN, so a state that is left out might be held with the Fermi level between r²SCAN's band edge and HSE06's. The n-type limit lies beyond r²SCAN's own band edge, so such a state could pin the Fermi level sooner. A hole or an electron in a wide orbital that is made of a band's own states is taken to move with that band's edge from r²SCAN to HSE06. The formation energies above include that change, which is 0.22 eV for the Bi vacancy (2−, spin 1/2)."]}, "run_times": {"this_property": ["Our DFT code, r²SCAN single point, 2 runs (10 atoms): 9 s (36 k-points) and 20 s (150 k-points) on 4 vCPUs (AMD EPYC).", "Our DFT code, r²SCAN single point with band energies (10 atoms, 36 k-points, bands at 101 k-points): 8 s on 16 vCPUs (AMD EPYC).", "Our DFT code, r²SCAN single point with band energies, 2 runs (10 atoms, 36 k-points): 10 s (bands at 24 k-points) and 13 s (bands at 10 k-points) on 4 vCPUs (AMD EPYC).", "Our DFT code, HSE06 single point with band energies (10 atoms, 60 k-points, bands at 1 k-point): 2.0 min on 16 vCPUs (AMD EPYC).", "Our DFT code, r²SCAN single point with band energies (10 atoms, 80 k-points, bands at 4 k-points): 11 s on 4 vCPUs (AMD EPYC).", "Our DFT code, r²SCAN DFPT Γ-point phonons, permittivity and Born charges with their ground state (10 atoms, 60 k-points, further k-points of its own for the field's response): 32 s on 16 vCPUs (AMD EPYC).", "pydefect, finite-size charge corrections, 88 runs: 2 to 4 s each on 4 vCPUs (AMD EPYC), summing to 4.1 min.", "Its runs, timed or not, include those on the perfect crystal, and any on an element, but not those behind its hull of competing phases."]}}